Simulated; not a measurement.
{"formula": "RbCaCdCl5", "space_group": "C2/c", "property": "band gap", "method": {"name": "HSE06, without phonons or spin–orbit coupling, but for the values that name the coupling", "program": "dft"}, "structure": {"cell": {"a": 8.875, "b": 12.19, "c": 9.742, "beta": 111.35}, "sites": [["Rb", "4e", 0, 0.3446, 0.25], ["Ca", "4a", 0, 0, 0], ["Cd", "4e", 0, 0.6825, 0.25], ["Cl", "4e", 0, 0.0818, 0.25], ["Cl", "8f", 0.118, 0.2052, 0.6043], ["Cl", "8f", 0.1836, 0.4356, 0.9496]], "relaxed_in": "r²SCAN+rVV10", "starting_structure": "a calculated one from the Alexandria database"}, "values": {"band_gap_eV": 5.53, "gap_type": "direct", "valence_top_at": "Γ", "conduction_bottom_at": "Γ", "least_direct_gap_eV": 5.53, "band_gap_with_spin_orbit_eV": 5.52}, "ground_state": {"method": "r²SCAN+rVV10", "program": "dft", "energy_above_hull_meV_per_atom": 60, "band_gap_eV": 4.66, "magnetic_order": "none"}, "notes_on_the_results": {"notes": ["The gap with spin–orbit coupling is HSE06's, less the 0.01 eV that the coupling takes from the gap in r²SCAN on this structure."], "on_the_method": {"known_error": "In our tests on ten ionic halides to which it gave 4 to 6 eV, HSE06 was 1.1 to 2.6 eV narrower than the measured band gap."}}, "run_times": {"this_property": ["HSE06 single point with band energies (16 atoms, 12 k-points, bands at 4 k-points): 20 s on 16 vCPUs (Intel Xeon).", "r²SCAN single point (16 atoms, 3×3×3 k-mesh): 11 s on 4 vCPUs (Intel Xeon).", "r²SCAN single point (16 atoms, 84 k-points): 6 s on 16 vCPUs (AMD EPYC).", "r²SCAN single point with band energies (16 atoms, 3×3×3 k-mesh, bands at 55 k-points): 14 s on 16 vCPUs (Intel Xeon).", "r²SCAN single point with band energies (16 atoms, 3×3×3 k-mesh, bands at 5 k-points): 17 s on 4 vCPUs (Intel Xeon).", "r²SCAN+SOC single point with band energies (16 atoms, 3×3×3 k-mesh, with a search for the band edges over many further k-points): 19 s on 16 vCPUs (Intel Xeon).", "Together these used 18 vCPU-minutes.", "Of these, the runs added for a study of the band edges with spin–orbit coupling (methods run: r²SCAN, r²SCAN+SOC) used 12 vCPU-minutes.", "A calculation may also rest on runs that weren't added for it."]}}